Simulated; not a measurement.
{"formula": "CaBi2PdO6", "space_group": "R3", "property": "Seebeck coefficient against doping and temperature", "of": {"carriers": "electrons"}, "method": {"name": "Boltzmann equation at a constant relaxation time, on r²SCAN's bands with spin–orbit coupling", "program": "The DFT code and BoltzTraP2 26.3.1", "known_error": "In our only tests with gaps over 1 eV in r²SCAN, on three oxides and TiCoSb, whose gaps reach 2.2 eV, it fell short of all 14 measured coefficients, typically by a third."}, "notes": ["BoltzTraP2 interpolated the bands from 163 k-points that symmetry leaves distinct, and misses further points near the edges by about 1 meV.", "Each mass is that of one parabolic band with as many electrons and the same conductivity or Seebeck coefficient. Those are of the electrons alone, and count the undoped crystal's own among them.", "The values without an axis are for grains of all orientations side by side.", "While one sign of carrier conducts, the coefficient depends on how the relaxation time changes with energy, and not on its length. The second set of values has scattering in proportion to the density of states, which in doped crystals missed measurements by more, nearly always falling short, and sometimes had the wrong sign.", "The highest power factor is sought among the dopings of 10¹⁷ to 10²¹ per cm³ that give the coefficient the carriers' own sign, and leave the Fermi level within 0.5 eV of the gap.", "Doping only moves the Fermi level in the static crystal's bands, which is crude at 10²¹ per cm³. Phonon drag and polarons are left out, and whether the crystal can be so doped or so heated isn't calculated.", "The remaining notes are on the crystal's structure and ground state.", "In our tests on compounds of Rh, Ir, Pd, Pt or Au with oxygen or a halogen, the gap in r²SCAN was typically 30 to 50% narrower than HSE06's, which may itself be too wide."], "caution": "Some of these results are doubtful; see the notes after them.", "structure": {"cell": {"a": 5.8, "c": 14.47}, "sites": [["Ca", "3a", 0, 0, 0], ["Bi", "3a", 0, 0, 0.2189], ["Bi", "3a", 0, 0, 0.7254], ["Pd", "3a", 0, 0, 0.5151], ["O", "9b", 0.0062, 0.4121, 0.7779], ["O", "9b", 0.0457, 0.7636, 0.602]], "relaxed_in": "r²SCAN", "starting_structure": "a calculated one from the Alexandria database"}, "values": {"net_doping_per_cm3": [1e+18, 1e+19, 1e+20, 1e+21], "seebeck_coefficient_microvolt_per_K": {"300 K": [-601, -404, -214, -72], "600 K": [-694, -496, -300, -122], "900 K": [-720, -541, -344, -153]}, "seebeck_coefficient_with_scattering_by_density_of_states_microvolt_per_K": {"300 K": [-541, -344, -157, -28], "600 K": [-630, -432, -238, -70], "900 K": [-668, -484, -288, -104]}, "seebeck_coefficient_by_axis_microvolt_per_K": {"a": {"300 K": [-601, -404, -214, -72], "600 K": [-694, -496, -300, -122], "900 K": [-723, -540, -343, -152]}, "c": {"300 K": [-602, -404, -214, -72], "600 K": [-694, -496, -301, -124], "900 K": [-715, -543, -346, -156]}}, "conductivity_over_relaxation_time_1e18_per_ohm_m_s": {"300 K": [0.024, 0.24, 2.3, 19], "600 K": [0.02, 0.2, 1.9, 16], "900 K": [0.016, 0.16, 1.5, 13]}, "conductivity_over_relaxation_time_by_axis_1e18_per_ohm_m_s": {"a": {"300 K": [0.025, 0.25, 2.5, 20], "600 K": [0.021, 0.21, 2.0, 17], "900 K": [0.017, 0.17, 1.6, 14]}, "c": {"300 K": [0.021, 0.21, 2.0, 16], "600 K": [0.017, 0.17, 1.7, 14], "900 K": [0.014, 0.14, 1.4, 12]}}, "undoped_seebeck_coefficient_microvolt_per_K": {"600 K": -563, "900 K": -453}, "undoped_seebeck_coefficient_with_scattering_by_density_of_states_microvolt_per_K": {"600 K": -558, "900 K": -485}, "undoped_seebeck_coefficient_by_axis_microvolt_per_K": {"a": {"600 K": -690, "900 K": -514}, "c": {"600 K": -311, "900 K": -324}}, "undoped_conductivity_over_relaxation_time_1e18_per_ohm_m_s": {"600 K": 3e-05, "900 K": 0.0036}, "undoped_conductivity_over_relaxation_time_by_axis_1e18_per_ohm_m_s": {"a": {"600 K": 3e-05, "900 K": 0.0037}, "c": {"600 K": 3e-05, "900 K": 0.0035}}, "undoped_carriers_of_each_sign_per_cm3": {"600 K": 1100000000000000.0, "900 K": 1.8e+17}, "fermi_level_above_the_conduction_band_bottom_eV": {"300 K": [-0.12, -0.05, 0.01, 0.13], "600 K": [-0.29, -0.17, -0.05, 0.11], "900 K": [-0.5, -0.32, -0.14, 0.07]}, "conductivity_mass_in_electron_masses": {"300 K": [1.2, 1.2, 1.2, 1.5], "600 K": [1.4, 1.4, 1.5, 1.8], "900 K": [1.8, 1.8, 1.8, 2.1]}, "seebeck_mass_in_electron_masses": {"300 K": [2.3, 2.3, 2.3, 2.5], "600 K": [2.4, 2.4, 2.4, 2.3], "900 K": [2.2, 2.2, 2.2, 2.1]}, "highest_power_factor_over_relaxation_time_1e10_W_per_m_K2_s": {"300 K": 12, "600 K": 26, "900 K": 32}, "doping_at_that_power_factor_per_cm3": {"300 K": 3e+20, "600 K": 5e+20, "900 K": 7e+20}, "seebeck_coefficient_at_that_power_factor_microvolt_per_K": {"300 K": -140, "600 K": -166, "900 K": -181}, "gap_of_these_bands_eV": 1.3}, "ground_state": {"method": "r²SCAN", "program": "dft", "energy_above_hull_meV_per_atom": 58, "magnetic_order": "none"}, "notes_on_the_results": {"notes": ["The undoped crystal's own electrons and holes change the coefficient by 10 μV/K or more up to 10¹⁸ per cm³ at 900 K, and the second set's often at heavier doping and lower temperature too. Those values hang on the gap, and on giving electrons and holes the same relaxation time. r²SCAN usually makes a gap too narrow. HSE06 gives these bands a gap of 2.23 eV.", "The bands have a gap of 1.30 eV, against a gap of 1.37 eV without spin–orbit coupling.", "Within 0.3 eV of their bottom, the conduction bands have minima at the zone-boundary point k = (0, 0.5, 1) (3 valleys). Here k is in the reciprocal axes of the conventional cell. Valleys with a barrier of under 15 meV between them count as one.", "The undoped values hang on the gap, and the coefficient above all on the assumption that electrons and holes have the same relaxation time. At 600 K they hold only for a perfect crystal, since a real one's defects can outnumber so few carriers. At 600 K the coefficient can be tens of μV/K off, since the sums count no state over 18 kT from the Fermi level. At 300 K the gap is too wide for the sums to give them."]}, "run_times": {"this_property": ["r²SCAN+SOC single point with band energies, 2 runs (10 atoms, 4×4×4 k-mesh): 20 s (bands at 56 k-points) and 33 s (bands at 140 k-points) on 16 vCPUs (Intel Xeon).", "r²SCAN+SOC single point with band energies (10 atoms, 4×4×4 k-mesh, bands at 7 k-points): 20 s on 4 vCPUs (Intel Xeon).", "BoltzTraP2, band interpolation and Boltzmann transport (10 atoms, 12 bands, 163 irreducible k-points): 9 s on 4 vCPUs (AMD EPYC).", "BoltzTraP2, band interpolation and search for valleys (10 atoms, 12 bands, 163 irreducible k-points): 4 s on 4 vCPUs (AMD EPYC).", "Together these used 16 vCPU-minutes."]}}